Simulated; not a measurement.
{"formula": "Nd2Co2SiC", "space_group": "Immm", "property": "altermagnetism and spin splitting", "method": {"name": "r²SCAN", "program": "our DFT code", "known_error": "Its classing of a given order agreed with a second analysis for all 137 antiferromagnets in our tests, so it is as sure as the calculated order and structure."}, "notes": ["In the calculated order, spins are opposed in all of the Co–Co pairs at 2.51 Å and in none at 3.55 Å. The real crystal's pattern can be another.", "The class leaves out the moments of the 4f electrons that are held in the core, and so holds only while those have no order of their own.", "The remaining notes are on the crystal's structure and ground state.", "Nd is calculated as trivalent, with its 4f electrons held in the core, so their moment and levels are left out. Its PAW file is pslibrary's, regenerated with an added f projector that was set by agreement with VASP.", "r²SCAN can give a metal moments that are too large, or that the real one lacks, and can choose the wrong order."], "structure": {"cell": {"a": 3.895, "b": 6.057, "c": 9.023}, "sites": [["Nd", "4i", 0, 0, 0.3091], ["Co", "4g", 0, 0.2069, 0], ["Si", "2b", 0, 0.5, 0.5], ["C", "2d", 0.5, 0, 0.5]], "relaxed_in": "r²SCAN", "starting_structure": "a measured one from the Crystallography Open Database"}, "values": {"is_altermagnet_without_4f_moments": false, "largest_spin_moment_within_a_sphere_without_4f_moments_μB": 0.77}, "ground_state": {"method": "r²SCAN", "program": "our DFT code", "energy_above_hull_meV_per_atom": 0, "magnetic_order_without_4f_moments": "antiferromagnetic"}, "notes_on_the_results": {"notes": ["It isn't an altermagnet, since a translation takes one spin's atoms to the other's, which makes the two spins' bands the same at every k-point. None of the orders that were searched is one."]}}